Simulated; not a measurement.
{"material": "amorphous Ca₂Sm₂O₅ on GaN", "family": "amorphous insulators on GaN and silicon carbide", "design": {"channel": "GaN", "host": "Ca", "guest": "Sm", "share": 0.5, "nitrogen": 0}, "what": "one periodic stack of amorphous Ca₂Sm₂O₅ and GaN(0001), with two interfaces", "formula": "Ca24Ga120Sm24H18N120O69", "method": "Quenched from the melt with the learned potential PET-MAD, and partly relaxed in r²SCAN (our DFT code) with the channel's inner planes held. The barriers use this stack's line-up, HSE06 edges for the channel, and dielectric-dependent PBE0 edges for the vibrating glass. The channel is two mirrored halves, whose backs are capped with hydrogen and face each other across a gap.", "check_against_measurements": {"summary": "Barriers for holes were compared with 18 photoemission values from three groups, mostly of simple oxides on GaN. A change of insulator within one group's values was 0.63 eV off, against 1.03 eV for predicting no change, but among the metal oxides alone it was hardly better than predicting no change. Barriers for electrons failed the same check (1.6 eV off, no better than no change), and oxynitrides, the interface's own dipole and the other properties are unchecked.", "properties": {"barrier for holes": {"bar": "missed, with an error in a change of 0.63 eV, where 0.5 was allowed and predicting no change gives 1.03", "least_change_taken_as_resolved": "0.65 eV"}}, "failed": {"barrier for electrons": "an error in a change of 1.63 eV, against a bar of 0.50 and 1.60 for predicting no change"}}, "known_limit": "Against 12 measured cases on GaN and SiC, ten of this method's conduction edges were within about 0.8 eV, as often high as low. MgO's was about 3 eV too low, and that of an oxide of Al and Ti 1.5 eV too high. So a change in the barrier for electrons between insulators was no better than predicting none. Where our DFT code holds a lanthanide's 4f shell in the core, it uses pslibrary's PAW files with an added f projector. That projector was set by agreement with VASP, so a repeat in VASP isn't wholly independent.", "caveats": ["The learned potential treated Sm as Y. DFT has Sm with its 4f shell in the core, so the edges leave out any 4f levels.", "By our own rule, a cell is partly crystallised if its cations' strongest Bragg peak is over half a perfect crystal's. Glassy ones have 0.15 to 0.4 of it, and some lie between.", "The hybrid's gaps of these glasses can miss those of real films by about 2 eV either way. Silica's is 9.9 eV against a measured 8.9 (Afanas'ev and Stesmans, 2000), and MgO's barriers on GaN are 2.3 eV for holes and 0.1 for electrons, against a measured 1.2 and 2.8 (Supardan and colleagues, 2019)."], "quench_ps": 13.8, "partly_crystallised": false, "strongest_bragg_peak_of_the_cations": 0.315, "barriers_ev": {"electrons": 1.464, "holes": 0.27}, "r2scan_gap_at_one_k_point_ev": 1.967, "largest_force_left_ev_angstrom": 0.258, "structure_from_learned_potential": {"lattice_angstrom": [[9.567, 5.524, 0.0], [-9.567, 5.524, 0.0], [0.0, 0.0, 48.498]], "sites_fractional": [["Ga", 0.9958, 0.4983, 0.5689], ["Ga", 0.1583, 0.8275, 0.5808], ["Ga", 0.0002, 0.002, 0.5792], ["Ga", 0.1689, 0.3479, 0.5804], ["Ga", 0.3366, 0.6765, 0.5784], ["Ga", 0.3295, 0.1653, 0.5699], ["Ga", 0.5028, 0.4958, 0.5788], ["Ga", 0.6583, 0.8265, 0.5834], ["Ga", 0.499, 0.0105, 0.5803], ["Ga", 0.673, 0.3342, 0.5801], ["Ga", 0.8346, 0.6724, 0.5789], ["Ga", 0.8314, 0.161, 0.579], ["N", 0.1649, 0.6667, 0.5646], ["N", 0.325, 0.9944, 0.5652], ["N", 0.1663, 0.177, 0.5657], ["N", 0.3383, 0.5067, 0.5661], ["N", 0.5017, 0.8435, 0.5664], ["N", 0.503, 0.3293, 0.5648], ["N", 0.6643, 0.6653, 0.5658], ["N", 0.8283, 0.992, 0.5665], ["N", 0.669, 0.1685, 0.5653], ["N", 0.831, 0.5032, 0.5643], ["N", 0.0018, 0.8374, 0.565], ["N", 0.9979, 0.3309, 0.5645], ["Ga", 0.1691, 0.6692, 0.524], ["Ga", 0.3328, 0.9967, 0.5244], ["Ga", 0.1638, 0.1676, 0.5245], ["Ga", 0.3343, 0.501, 0.5256], ["Ga", 0.5021, 0.8356, 0.526], ["Ga", 0.5027, 0.3352, 0.5242], ["Ga", 0.6665, 0.6678, 0.5258], ["Ga", 0.8313, 0.9973, 0.5261], ["Ga", 0.6669, 0.1666, 0.5255], ["Ga", 0.8303, 0.5006, 0.5239], ["Ga", 0.0005, 0.8338, 0.5253], ["Ga", 0.9995, 0.3302, 0.524], ["N", 0.0, 0.5, 0.5118], ["N", 0.1667, 0.8333, 0.5118], ["N", 0.0, 0.0, 0.5118], ["N", 0.1667, 0.3333, 0.5118], ["N", 0.3333, 0.6667, 0.5118], ["N", 0.3333, 0.1667, 0.5118], ["N", 0.5, 0.5, 0.5118], ["N", 0.6667, 0.8333, 0.5118], ["N", 0.5, 0.0, 0.5118], ["N", 0.6667, 0.3333, 0.5118], ["N", 0.8333, 0.6667, 0.5118], ["N", 0.8333, 0.1667, 0.5118], ["Ga", 0.0, 0.5, 0.4714], ["Ga", 0.1667, 0.8333, 0.4714], ["Ga", 0.0, 0.0, 0.4714], ["Ga", 0.1667, 0.3333, 0.4714], ["Ga", 0.3333, 0.6667, 0.4714], ["Ga", 0.3333, 0.1667, 0.4714], ["Ga", 0.5, 0.5, 0.4714], ["Ga", 0.6667, 0.8333, 0.4714], ["Ga", 0.5, 0.0, 0.4714], ["Ga", 0.6667, 0.3333, 0.4714], ["Ga", 0.8333, 0.6667, 0.4714], ["Ga", 0.8333, 0.1667, 0.4714], ["N", 0.1667, 0.6667, 0.4582], ["N", 0.3333, 1.0, 0.4582], ["N", 0.1667, 0.1667, 0.4582], ["N", 0.3333, 0.5, 0.4582], ["N", 0.5, 0.8333, 0.4582], ["N", 0.5, 0.3333, 0.4582], ["N", 0.6667, 0.6667, 0.4582], ["N", 0.8333, 1.0, 0.4582], ["N", 0.6667, 0.1667, 0.4582], ["N", 0.8333, 0.5, 0.4582], ["N", 0.0, 0.8333, 0.4582], ["N", 1.0, 0.3333, 0.4582], ["Ga", 0.1667, 0.6667, 0.4179], ["Ga", 0.3333, 1.0, 0.4179], ["Ga", 0.1667, 0.1667, 0.4179], ["Ga", 0.3333, 0.5, 0.4179], ["Ga", 0.5, 0.8333, 0.4179], ["Ga", 0.5, 0.3333, 0.4179], ["Ga", 0.6667, 0.6667, 0.4179], ["Ga", 0.8333, 1.0, 0.4179], ["Ga", 0.6667, 0.1667, 0.4179], ["Ga", 0.8333, 0.5, 0.4179], ["Ga", 0.0, 0.8333, 0.4179], ["Ga", 1.0, 0.3333, 0.4179], ["N", 0.0, 0.5, 0.4047], ["N", 0.1667, 0.8333, 0.4047], ["N", 0.0, 0.0, 0.4047], ["N", 0.1667, 0.3333, 0.4047], ["N", 0.3333, 0.6667, 0.4047], ["N", 0.3333, 0.1667, 0.4047], ["N", 0.5, 0.5, 0.4047], ["N", 0.6667, 0.8333, 0.4047], ["N", 0.5, 0.0, 0.4047], ["N", 0.6667, 0.3333, 0.4047], ["N", 0.8333, 0.6667, 0.4047], ["N", 0.8333, 0.1667, 0.4047], ["Ga", 0.0, 0.5, 0.3643], ["Ga", 0.1667, 0.8333, 0.3643], ["Ga", 0.0, 0.0, 0.3643], ["Ga", 0.1667, 0.3333, 0.3643], ["Ga", 0.3333, 0.6667, 0.3643], ["Ga", 0.3333, 0.1667, 0.3643], ["Ga", 0.5, 0.5, 0.3643], ["Ga", 0.6667, 0.8333, 0.3643], ["Ga", 0.5, 0.0, 0.3643], ["Ga", 0.6667, 0.3333, 0.3643], ["Ga", 0.8333, 0.6667, 0.3643], ["Ga", 0.8333, 0.1667, 0.3643], ["N", 0.1667, 0.6667, 0.3511], ["N", 0.3333, 1.0, 0.3511], ["N", 0.1667, 0.1667, 0.3511], ["N", 0.3333, 0.5, 0.3511], ["N", 0.5, 0.8333, 0.3511], ["N", 0.5, 0.3333, 0.3511], ["N", 0.6667, 0.6667, 0.3511], ["N", 0.8333, 1.0, 0.3511], ["N", 0.6667, 0.1667, 0.3511], ["N", 0.8333, 0.5, 0.3511], ["N", 0.0, 0.8333, 0.3511], ["N", 1.0, 0.3333, 0.3511], ["H", 0.3333, 1.0, 0.3301], ["H", 0.1667, 0.1667, 0.3301], ["H", 0.3333, 0.5, 0.3301], ["H", 0.5, 0.8333, 0.3301], ["H", 0.6667, 0.6667, 0.3301], ["H", 0.6667, 0.1667, 0.3301], ["H", 0.8333, 0.5, 0.3301], ["H", 0.0, 0.8333, 0.3301], ["H", 1.0, 0.3333, 0.3301], ["Ga", 0.9999, 0.5008, 0.0088], ["Ga", 0.1687, 0.8318, 0.0013], ["Ga", 0.9978, 0.994, 0.999], ["Ga", 0.1748, 0.329, 0.9992], ["Ga", 0.3257, 0.6553, 0.0002], ["Ga", 0.3341, 0.1648, 0.0079], ["Ga", 0.4989, 0.4979, 0.9986], ["Ga", 0.6585, 0.8355, 0.996], ["Ga", 0.501, 0.0014, 0.9997], ["Ga", 0.6696, 0.3328, 0.998], ["Ga", 0.8377, 0.6712, 0.9979], ["Ga", 0.8416, 0.1704, 0.9968], ["N", 0.1666, 0.6657, 0.0155], ["N", 0.3359, 0.9996, 0.0146], ["N", 0.1647, 0.1609, 0.0142], ["N", 0.3342, 0.4951, 0.014], ["N", 0.4916, 0.8292, 0.0125], ["N", 0.504, 0.3321, 0.0131], ["N", 0.6675, 0.6693, 0.0111], ["N", 0.8315, 0.0001, 0.0112], ["N", 0.6731, 0.1679, 0.0121], ["N", 0.8314, 0.5006, 0.0132], ["N", 0.0015, 0.8315, 0.0138], ["N", 0.0059, 0.3342, 0.0126], ["Ga", 0.169, 0.6684, 0.0552], ["Ga", 0.3341, 0.9984, 0.0548], ["Ga", 0.1644, 0.1655, 0.0544], ["Ga", 0.3338, 0.4995, 0.0535], ["Ga", 0.4997, 0.8327, 0.0528], ["Ga", 0.5026, 0.3356, 0.054], ["Ga", 0.667, 0.6682, 0.0519], ["Ga", 0.832, 0.9992, 0.0521], ["Ga", 0.6681, 0.167, 0.0525], ["Ga", 0.8307, 0.5007, 0.0541], ["Ga", 0.9996, 0.8329, 0.0534], ["Ga", 0.0003, 0.3306, 0.0539], ["N", 0.0, 0.5, 0.0667], ["N", 0.1667, 0.8333, 0.0667], ["N", 0.0, 0.0, 0.0667], ["N", 0.1667, 0.3333, 0.0667], ["N", 0.3333, 0.6667, 0.0667], ["N", 0.3333, 0.1667, 0.0667], ["N", 0.5, 0.5, 0.0667], ["N", 0.6667, 0.8333, 0.0667], ["N", 0.5, 0.0, 0.0667], ["N", 0.6667, 0.3333, 0.0667], ["N", 0.8333, 0.6667, 0.0667], ["N", 0.8333, 0.1667, 0.0667], ["Ga", 0.0, 0.5, 0.1071], ["Ga", 0.1667, 0.8333, 0.1071], ["Ga", 0.0, 0.0, 0.1071], ["Ga", 0.1667, 0.3333, 0.1071], ["Ga", 0.3333, 0.6667, 0.1071], ["Ga", 0.3333, 0.1667, 0.1071], ["Ga", 0.5, 0.5, 0.1071], ["Ga", 0.6667, 0.8333, 0.1071], ["Ga", 0.5, 0.0, 0.1071], ["Ga", 0.6667, 0.3333, 0.1071], ["Ga", 0.8333, 0.6667, 0.1071], ["Ga", 0.8333, 0.1667, 0.1071], ["N", 0.1667, 0.6667, 0.1203], ["N", 0.3333, 1.0, 0.1203], ["N", 0.1667, 0.1667, 0.1203], ["N", 0.3333, 0.5, 0.1203], ["N", 0.5, 0.8333, 0.1203], ["N", 0.5, 0.3333, 0.1203], ["N", 0.6667, 0.6667, 0.1203], ["N", 0.8333, 1.0, 0.1203], ["N", 0.6667, 0.1667, 0.1203], ["N", 0.8333, 0.5, 0.1203], ["N", 0.0, 0.8333, 0.1203], ["N", 1.0, 0.3333, 0.1203], ["Ga", 0.1667, 0.6667, 0.1607], ["Ga", 0.3333, 1.0, 0.1607], ["Ga", 0.1667, 0.1667, 0.1607], ["Ga", 0.3333, 0.5, 0.1607], ["Ga", 0.5, 0.8333, 0.1607], ["Ga", 0.5, 0.3333, 0.1607], ["Ga", 0.6667, 0.6667, 0.1607], ["Ga", 0.8333, 1.0, 0.1607], ["Ga", 0.6667, 0.1667, 0.1607], ["Ga", 0.8333, 0.5, 0.1607], ["Ga", 0.0, 0.8333, 0.1607], ["Ga", 1.0, 0.3333, 0.1607], ["N", 0.0, 0.5, 0.1739], ["N", 0.1667, 0.8333, 0.1739], ["N", 0.0, 0.0, 0.1739], ["N", 0.1667, 0.3333, 0.1739], ["N", 0.3333, 0.6667, 0.1739], ["N", 0.3333, 0.1667, 0.1739], ["N", 0.5, 0.5, 0.1739], ["N", 0.6667, 0.8333, 0.1739], ["N", 0.5, 0.0, 0.1739], ["N", 0.6667, 0.3333, 0.1739], ["N", 0.8333, 0.6667, 0.1739], ["N", 0.8333, 0.1667, 0.1739], ["Ga", 0.0, 0.5, 0.2142], ["Ga", 0.1667, 0.8333, 0.2142], ["Ga", 0.0, 0.0, 0.2142], ["Ga", 0.1667, 0.3333, 0.2142], ["Ga", 0.3333, 0.6667, 0.2142], ["Ga", 0.3333, 0.1667, 0.2142], ["Ga", 0.5, 0.5, 0.2142], ["Ga", 0.6667, 0.8333, 0.2142], ["Ga", 0.5, 0.0, 0.2142], ["Ga", 0.6667, 0.3333, 0.2142], ["Ga", 0.8333, 0.6667, 0.2142], ["Ga", 0.8333, 0.1667, 0.2142], ["N", 0.1667, 0.6667, 0.2274], ["N", 0.3333, 1.0, 0.2274], ["N", 0.1667, 0.1667, 0.2274], ["N", 0.3333, 0.5, 0.2274], ["N", 0.5, 0.8333, 0.2274], ["N", 0.5, 0.3333, 0.2274], ["N", 0.6667, 0.6667, 0.2274], ["N", 0.8333, 1.0, 0.2274], ["N", 0.6667, 0.1667, 0.2274], ["N", 0.8333, 0.5, 0.2274], ["N", 0.0, 0.8333, 0.2274], ["N", 1.0, 0.3333, 0.2274], ["H", 0.3333, 1.0, 0.2484], ["H", 0.1667, 0.1667, 0.2484], ["H", 0.3333, 0.5, 0.2484], ["H", 0.5, 0.8333, 0.2484], ["H", 0.6667, 0.6667, 0.2484], ["H", 0.6667, 0.1667, 0.2484], ["H", 0.8333, 0.5, 0.2484], ["H", 0.0, 0.8333, 0.2484], ["H", 1.0, 0.3333, 0.2484], ["Ca", 0.6694, 0.8613, 0.6632], ["Sm", 0.6731, 0.6394, 0.7068], ["Sm", 0.885, 0.4409, 0.8262], ["O", 0.845, 0.684, 0.674], ["Ca", 0.3717, 0.8133, 0.9434], ["O", 0.4363, 0.9453, 0.7316], ["Sm", 0.5098, 0.3224, 0.7539], ["Ca", 0.8054, 0.5119, 0.9298], ["Ca", 0.8735, 0.8618, 0.7547], ["Sm", 0.1363, 0.1576, 0.7595], ["O", 0.1862, 0.075, 0.9108], ["O", 0.8945, 0.6279, 0.8009], ["O", 0.0358, 0.0242, 0.6161], ["O", 0.2548, 0.5917, 0.6698], ["O", 0.8391, 0.5375, 0.8623], ["O", 0.9227, 0.2499, 0.8325], ["Sm", 0.0328, 0.1887, 0.6428], ["O", 0.6985, 0.3287, 0.7443], ["O", 0.6216, 0.502, 0.9064], ["O", 0.0051, 0.9819, 0.9621], ["O", 0.9821, 0.4844, 0.9124], ["O", 0.5375, 0.6152, 0.6712], ["O", 0.9956, 0.4415, 0.7841], ["O", 0.2621, 0.3508, 0.7823], ["Sm", 0.2066, 0.1049, 0.6939], ["O", 0.8296, 0.6684, 0.7358], ["Ca", 0.4969, 0.079, 0.8123], ["O", 0.918, 0.0978, 0.7597], ["Sm", 0.5958, 0.9052, 0.7486], ["O", 0.5715, 0.5055, 0.8446], ["O", 0.7306, 0.8591, 0.7154], ["O", 0.4887, 0.45, 0.6157], ["O", 0.1685, 0.2982, 0.9624], ["Sm", 0.3979, 0.5636, 0.6367], ["Ca", 0.2772, 0.969, 0.7546], ["O", 0.7236, 0.105, 0.7259], ["Ca", 0.7143, 0.1124, 0.862], ["O", 0.6651, 0.7684, 0.7809], ["Sm", 0.6959, 0.1797, 0.6438], ["O", 0.1988, 0.8294, 0.9652], ["Sm", 0.3572, 0.0091, 0.88], ["Ca", 0.0325, 0.988, 0.8736], ["O", 0.6475, 0.0314, 0.7878], ["Ca", 0.3033, 0.7532, 0.7059], ["O", 0.146, 0.7978, 0.6181], ["O", 0.2678, 0.6088, 0.9644], ["O", 0.9842, 0.0114, 0.6732], ["Ca", 0.3534, 0.882, 0.6429], ["O", 0.1858, 0.3775, 0.9105], ["O", 0.1142, 0.6896, 0.7332], ["Ca", 0.7462, 0.6745, 0.875], ["Ca", 0.8347, 0.0027, 0.8059], ["Ca", 0.8072, 0.2243, 0.7656], ["O", 0.0332, 0.9824, 0.7911], ["Ca", 0.0066, 0.1292, 0.9323], ["O", 0.3909, 0.6804, 0.7405], ["Ca", 0.0142, 0.7735, 0.7068], ["O", 0.5902, 0.273, 0.6693], ["O", 0.8462, 0.1596, 0.616], ["O", 0.4874, 0.4764, 0.9619], ["O", 0.4797, 0.9517, 0.8522], ["O", 0.6137, 0.7819, 0.6197], ["Ca", 0.3117, 0.448, 0.6991], ["O", 0.3217, 0.689, 0.6156], ["Ca", 0.4342, 0.2435, 0.6371], ["Ca", 0.1127, 0.5636, 0.6351], ["O", 0.406, 0.1911, 0.8534], ["O", 0.1557, 0.8699, 0.8555], ["Sm", 0.0641, 0.8383, 0.8145], ["O", 0.5017, 0.024, 0.9623], ["Sm", 0.6107, 0.3559, 0.8701], ["O", 0.6794, 0.2705, 0.8352], ["O", 0.62, 0.8313, 0.9591], ["O", 0.2709, 0.2768, 0.6622], ["Sm", 0.0677, 0.3295, 0.8726], ["O", 0.6922, 0.3401, 0.9606], ["O", 0.3832, 0.1638, 0.7229], ["O", 0.2447, 0.8187, 0.907], ["O", 0.9157, 0.1167, 0.8876], ["O", 0.8746, 0.2084, 0.9586], ["O", 0.2073, 0.3132, 0.8435], ["Sm", 0.4474, 0.5714, 0.7701], ["Sm", 0.7096, 0.6417, 0.8117], ["Sm", 0.1009, 0.4391, 0.9431], ["O", 0.8811, 0.2049, 0.6708], ["Sm", 0.6739, 0.1651, 0.9393], ["O", 0.5536, 0.9829, 0.6702], ["Ca", 0.3454, 0.332, 0.9298], ["O", 0.0908, 0.9734, 0.7321], ["O", 0.3245, 0.6067, 0.8026], ["Ca", 0.6511, 0.6634, 0.9428], ["Sm", 0.0542, 0.6633, 0.8822], ["O", 0.8512, 0.6836, 0.6157], ["O", 0.1343, 0.2414, 0.7172], ["O", 0.1944, 0.9082, 0.6736], ["O", 0.2485, 0.84, 0.7968], ["Ca", 0.3157, 0.7487, 0.8334], ["Ca", 0.8946, 0.5383, 0.7554], ["Sm", 0.0022, 0.8482, 0.6436], ["Sm", 0.139, 0.4002, 0.8101], ["O", 0.8521, 0.6763, 0.9603], ["Ca", 0.21, 0.6577, 0.7694], ["O", 0.5994, 0.1714, 0.8973], ["Sm", 0.9009, 0.0993, 0.7081], ["O", 0.9395, 0.7703, 0.9013], ["O", 0.1605, 0.3901, 0.6172], ["O", 0.6998, 0.3522, 0.6171], ["O", 0.1043, 0.5414, 0.8486], ["O", 0.5512, 0.4636, 0.7892], ["O", 0.3762, 0.1626, 0.7859], ["Ca", 0.6969, 0.527, 0.6431], ["O", 0.8507, 0.8358, 0.8385], ["Sm", 0.3868, 0.3188, 0.8211], ["Sm", 0.0839, 0.8765, 0.9363], ["Sm", 0.566, 0.1383, 0.7068], ["O", 0.4867, 0.0635, 0.616], ["O", 0.4871, 0.4832, 0.7305]]}, "structure_after_r2scan": {"lattice_angstrom": [[9.567, 5.524, 0.0], [-9.567, 5.524, 0.0], [0.0, 0.0, 48.498]], "sites_fractional": [["Ga", 0.994, 0.4963, 0.5688], ["Ga", 0.1562, 0.8252, 0.5798], ["Ga", 0.001, 0.0021, 0.579], ["Ga", 0.1652, 0.3443, 0.5794], ["Ga", 0.3357, 0.6734, 0.5793], ["Ga", 0.3305, 0.1642, 0.57], ["Ga", 0.5019, 0.4945, 0.5794], ["Ga", 0.6607, 0.8282, 0.5835], ["Ga", 0.4951, 0.008, 0.5795], ["Ga", 0.6757, 0.3341, 0.5792], ["Ga", 0.8319, 0.6695, 0.5781], ["Ga", 0.83, 0.1594, 0.5781], ["N", 0.1647, 0.6641, 0.5645], ["N", 0.3224, 0.9924, 0.5644], ["N", 0.1673, 0.176, 0.5653], ["N", 0.3374, 0.5045, 0.5662], ["N", 0.5002, 0.8413, 0.5667], ["N", 0.504, 0.3291, 0.5649], ["N", 0.6617, 0.664, 0.5658], ["N", 0.8299, 0.9919, 0.5659], ["N", 0.6663, 0.1655, 0.5649], ["N", 0.8311, 0.5029, 0.5632], ["N", 0.9996, 0.8359, 0.5648], ["N", 0.9953, 0.3291, 0.5637], ["Ga", 0.1691, 0.6688, 0.5242], ["Ga", 0.3324, 0.9966, 0.5242], ["Ga", 0.1641, 0.1676, 0.5245], ["Ga", 0.3346, 0.5012, 0.5259], ["Ga", 0.5018, 0.8351, 0.5264], ["Ga", 0.503, 0.3354, 0.5244], ["Ga", 0.6658, 0.6676, 0.526], ["Ga", 0.8315, 0.997, 0.526], ["Ga", 0.6666, 0.1662, 0.5253], ["Ga", 0.8307, 0.5008, 0.5236], ["Ga", 0.0, 0.8337, 0.5253], ["Ga", 0.9992, 0.3302, 0.5238], ["N", 0.0, 0.5, 0.5118], ["N", 0.1667, 0.8333, 0.5118], ["N", 0.0, 0.0, 0.5118], ["N", 0.1667, 0.3333, 0.5118], ["N", 0.3333, 0.6667, 0.5118], ["N", 0.3333, 0.1667, 0.5118], ["N", 0.5, 0.5, 0.5118], ["N", 0.6667, 0.8333, 0.5118], ["N", 0.5, 0.0, 0.5118], ["N", 0.6667, 0.3333, 0.5118], ["N", 0.8333, 0.6667, 0.5118], ["N", 0.8333, 0.1667, 0.5118], ["Ga", 0.0, 0.5, 0.4714], ["Ga", 0.1667, 0.8333, 0.4714], ["Ga", 0.0, 0.0, 0.4714], ["Ga", 0.1667, 0.3333, 0.4714], ["Ga", 0.3333, 0.6667, 0.4714], ["Ga", 0.3333, 0.1667, 0.4714], ["Ga", 0.5, 0.5, 0.4714], ["Ga", 0.6667, 0.8333, 0.4714], ["Ga", 0.5, 0.0, 0.4714], ["Ga", 0.6667, 0.3333, 0.4714], ["Ga", 0.8333, 0.6667, 0.4714], ["Ga", 0.8333, 0.1667, 0.4714], ["N", 0.1667, 0.6667, 0.4582], ["N", 0.3333, 1.0, 0.4582], ["N", 0.1667, 0.1667, 0.4582], ["N", 0.3333, 0.5, 0.4582], ["N", 0.5, 0.8333, 0.4582], ["N", 0.5, 0.3333, 0.4582], ["N", 0.6667, 0.6667, 0.4582], ["N", 0.8333, 1.0, 0.4582], ["N", 0.6667, 0.1667, 0.4582], ["N", 0.8333, 0.5, 0.4582], ["N", 0.0, 0.8333, 0.4582], ["N", 1.0, 0.3333, 0.4582], ["Ga", 0.1667, 0.6667, 0.4179], ["Ga", 0.3333, 1.0, 0.4179], ["Ga", 0.1667, 0.1667, 0.4179], ["Ga", 0.3333, 0.5, 0.4179], ["Ga", 0.5, 0.8333, 0.4179], ["Ga", 0.5, 0.3333, 0.4179], ["Ga", 0.6667, 0.6667, 0.4179], ["Ga", 0.8333, 1.0, 0.4179], ["Ga", 0.6667, 0.1667, 0.4179], ["Ga", 0.8333, 0.5, 0.4179], ["Ga", 0.0, 0.8333, 0.4179], ["Ga", 1.0, 0.3333, 0.4179], ["N", 0.0, 0.5, 0.4047], ["N", 0.1667, 0.8333, 0.4047], ["N", 0.0, 0.0, 0.4047], ["N", 0.1667, 0.3333, 0.4047], ["N", 0.3333, 0.6667, 0.4047], ["N", 0.3333, 0.1667, 0.4047], ["N", 0.5, 0.5, 0.4047], ["N", 0.6667, 0.8333, 0.4047], ["N", 0.5, 0.0, 0.4047], ["N", 0.6667, 0.3333, 0.4047], ["N", 0.8333, 0.6667, 0.4047], ["N", 0.8333, 0.1667, 0.4047], ["Ga", 0.0, 0.5, 0.3643], ["Ga", 0.1667, 0.8333, 0.3643], ["Ga", 0.0, 0.0, 0.3643], ["Ga", 0.1667, 0.3333, 0.3643], ["Ga", 0.3333, 0.6667, 0.3643], ["Ga", 0.3333, 0.1667, 0.3643], ["Ga", 0.5, 0.5, 0.3643], ["Ga", 0.6667, 0.8333, 0.3643], ["Ga", 0.5, 0.0, 0.3643], ["Ga", 0.6667, 0.3333, 0.3643], ["Ga", 0.8333, 0.6667, 0.3643], ["Ga", 0.8333, 0.1667, 0.3643], ["N", 0.1667, 0.6667, 0.3511], ["N", 0.3333, 1.0, 0.3511], ["N", 0.1667, 0.1667, 0.3511], ["N", 0.3333, 0.5, 0.3511], ["N", 0.5, 0.8333, 0.3511], ["N", 0.5, 0.3333, 0.3511], ["N", 0.6667, 0.6667, 0.3511], ["N", 0.8333, 1.0, 0.3511], ["N", 0.6667, 0.1667, 0.3511], ["N", 0.8333, 0.5, 0.3511], ["N", 0.0, 0.8333, 0.3511], ["N", 1.0, 0.3333, 0.3511], ["H", 0.3333, 1.0, 0.3301], ["H", 0.1667, 0.1667, 0.3301], ["H", 0.3333, 0.5, 0.3301], ["H", 0.5, 0.8333, 0.3301], ["H", 0.6667, 0.6667, 0.3301], ["H", 0.6667, 0.1667, 0.3301], ["H", 0.8333, 0.5, 0.3301], ["H", 0.0, 0.8333, 0.3301], ["H", 1.0, 0.3333, 0.3301], ["Ga", 0.0012, 0.5022, 0.0095], ["Ga", 0.1719, 0.8346, 0.0024], ["Ga", 0.9962, 0.9931, 0.9996], ["Ga", 0.1785, 0.3316, 0.9995], ["Ga", 0.3284, 0.6563, 0.9995], ["Ga", 0.3361, 0.1671, 0.0071], ["Ga", 0.5107, 0.509, 0.9981], ["Ga", 0.6641, 0.8445, 0.9976], ["Ga", 0.5023, 0.0011, 0.9986], ["Ga", 0.6698, 0.3264, 0.9982], ["Ga", 0.8397, 0.669, 0.9998], ["Ga", 0.845, 0.1725, 0.9982], ["N", 0.1694, 0.6666, 0.0154], ["N", 0.3399, 0.0033, 0.0146], ["N", 0.1654, 0.1608, 0.0139], ["N", 0.3407, 0.498, 0.0136], ["N", 0.4925, 0.8296, 0.0125], ["N", 0.5062, 0.3359, 0.0122], ["N", 0.675, 0.6777, 0.0123], ["N", 0.8357, 0.0043, 0.0129], ["N", 0.6736, 0.1645, 0.0128], ["N", 0.8305, 0.4969, 0.0139], ["N", 0.0041, 0.8326, 0.0144], ["N", 0.0107, 0.3377, 0.0133], ["Ga", 0.1696, 0.6687, 0.0551], ["Ga", 0.3351, 0.9995, 0.0545], ["Ga", 0.1646, 0.1653, 0.0541], ["Ga", 0.3348, 0.5002, 0.0531], ["Ga", 0.4996, 0.8329, 0.0526], ["Ga", 0.5028, 0.3362, 0.0534], ["Ga", 0.6678, 0.6695, 0.0523], ["Ga", 0.8326, 0.9999, 0.0527], ["Ga", 0.6676, 0.1658, 0.0527], ["Ga", 0.8303, 0.4999, 0.0543], ["Ga", 0.9999, 0.8334, 0.0537], ["Ga", 0.0008, 0.3308, 0.0541], ["N", 0.0, 0.5, 0.0667], ["N", 0.1667, 0.8333, 0.0667], ["N", 0.0, 0.0, 0.0667], ["N", 0.1667, 0.3333, 0.0667], ["N", 0.3333, 0.6667, 0.0667], ["N", 0.3333, 0.1667, 0.0667], ["N", 0.5, 0.5, 0.0667], ["N", 0.6667, 0.8333, 0.0667], ["N", 0.5, 0.0, 0.0667], ["N", 0.6667, 0.3333, 0.0667], ["N", 0.8333, 0.6667, 0.0667], ["N", 0.8333, 0.1667, 0.0667], ["Ga", 0.0, 0.5, 0.1071], ["Ga", 0.1667, 0.8333, 0.1071], ["Ga", 0.0, 0.0, 0.1071], ["Ga", 0.1667, 0.3333, 0.1071], ["Ga", 0.3333, 0.6667, 0.1071], ["Ga", 0.3333, 0.1667, 0.1071], ["Ga", 0.5, 0.5, 0.1071], ["Ga", 0.6667, 0.8333, 0.1071], ["Ga", 0.5, 0.0, 0.1071], ["Ga", 0.6667, 0.3333, 0.1071], ["Ga", 0.8333, 0.6667, 0.1071], ["Ga", 0.8333, 0.1667, 0.1071], ["N", 0.1667, 0.6667, 0.1203], ["N", 0.3333, 1.0, 0.1203], ["N", 0.1667, 0.1667, 0.1203], ["N", 0.3333, 0.5, 0.1203], ["N", 0.5, 0.8333, 0.1203], ["N", 0.5, 0.3333, 0.1203], ["N", 0.6667, 0.6667, 0.1203], ["N", 0.8333, 1.0, 0.1203], ["N", 0.6667, 0.1667, 0.1203], ["N", 0.8333, 0.5, 0.1203], ["N", 0.0, 0.8333, 0.1203], ["N", 1.0, 0.3333, 0.1203], ["Ga", 0.1667, 0.6667, 0.1607], ["Ga", 0.3333, 1.0, 0.1607], ["Ga", 0.1667, 0.1667, 0.1607], ["Ga", 0.3333, 0.5, 0.1607], ["Ga", 0.5, 0.8333, 0.1607], ["Ga", 0.5, 0.3333, 0.1607], ["Ga", 0.6667, 0.6667, 0.1607], ["Ga", 0.8333, 1.0, 0.1607], ["Ga", 0.6667, 0.1667, 0.1607], ["Ga", 0.8333, 0.5, 0.1607], ["Ga", 0.0, 0.8333, 0.1607], ["Ga", 1.0, 0.3333, 0.1607], ["N", 0.0, 0.5, 0.1739], ["N", 0.1667, 0.8333, 0.1739], ["N", 0.0, 0.0, 0.1739], ["N", 0.1667, 0.3333, 0.1739], ["N", 0.3333, 0.6667, 0.1739], ["N", 0.3333, 0.1667, 0.1739], ["N", 0.5, 0.5, 0.1739], ["N", 0.6667, 0.8333, 0.1739], ["N", 0.5, 0.0, 0.1739], ["N", 0.6667, 0.3333, 0.1739], ["N", 0.8333, 0.6667, 0.1739], ["N", 0.8333, 0.1667, 0.1739], ["Ga", 0.0, 0.5, 0.2142], ["Ga", 0.1667, 0.8333, 0.2142], ["Ga", 0.0, 0.0, 0.2142], ["Ga", 0.1667, 0.3333, 0.2142], ["Ga", 0.3333, 0.6667, 0.2142], ["Ga", 0.3333, 0.1667, 0.2142], ["Ga", 0.5, 0.5, 0.2142], ["Ga", 0.6667, 0.8333, 0.2142], ["Ga", 0.5, 0.0, 0.2142], ["Ga", 0.6667, 0.3333, 0.2142], ["Ga", 0.8333, 0.6667, 0.2142], ["Ga", 0.8333, 0.1667, 0.2142], ["N", 0.1667, 0.6667, 0.2274], ["N", 0.3333, 1.0, 0.2274], ["N", 0.1667, 0.1667, 0.2274], ["N", 0.3333, 0.5, 0.2274], ["N", 0.5, 0.8333, 0.2274], ["N", 0.5, 0.3333, 0.2274], ["N", 0.6667, 0.6667, 0.2274], ["N", 0.8333, 1.0, 0.2274], ["N", 0.6667, 0.1667, 0.2274], ["N", 0.8333, 0.5, 0.2274], ["N", 0.0, 0.8333, 0.2274], ["N", 1.0, 0.3333, 0.2274], ["H", 0.3333, 1.0, 0.2484], ["H", 0.1667, 0.1667, 0.2484], ["H", 0.3333, 0.5, 0.2484], ["H", 0.5, 0.8333, 0.2484], ["H", 0.6667, 0.6667, 0.2484], ["H", 0.6667, 0.1667, 0.2484], ["H", 0.8333, 0.5, 0.2484], ["H", 0.0, 0.8333, 0.2484], ["H", 1.0, 0.3333, 0.2484], ["Ca", 0.65, 0.8493, 0.6642], ["Sm", 0.6454, 0.6097, 0.7063], ["Sm", 0.8425, 0.4135, 0.8245], ["O", 0.8197, 0.6627, 0.6733], ["Ca", 0.3533, 0.8109, 0.9424], ["O", 0.4118, 0.9185, 0.7287], ["Sm", 0.4859, 0.2962, 0.7563], ["Ca", 0.7426, 0.4816, 0.934], ["Ca", 0.8449, 0.8382, 0.7565], ["Sm", 0.1153, 0.1325, 0.7619], ["O", 0.139, 0.0336, 0.9085], ["O", 0.8793, 0.62, 0.7995], ["O", 0.0433, 0.0273, 0.6155], ["O", 0.2063, 0.5615, 0.6697], ["O", 0.7864, 0.5286, 0.8576], ["O", 0.8769, 0.2126, 0.8336], ["Sm", 0.0191, 0.1849, 0.6433], ["O", 0.6816, 0.3144, 0.7434], ["O", 0.5692, 0.4679, 0.9071], ["O", 0.9785, 0.9661, 0.9627], ["O", 0.9185, 0.4446, 0.9131], ["O", 0.4969, 0.6233, 0.676], ["O", 0.9607, 0.4165, 0.7829], ["O", 0.2405, 0.332, 0.7842], ["Sm", 0.1949, 0.0987, 0.6938], ["O", 0.8106, 0.6538, 0.7358], ["Ca", 0.4534, 0.0421, 0.8132], ["O", 0.891, 0.0792, 0.761], ["Sm", 0.5693, 0.8811, 0.7486], ["O", 0.5196, 0.4809, 0.8474], ["O", 0.7109, 0.8377, 0.7169], ["O", 0.4845, 0.4402, 0.6161], ["O", 0.186, 0.3109, 0.9628], ["Sm", 0.3661, 0.532, 0.6397], ["Ca", 0.2533, 0.9369, 0.7519], ["O", 0.6992, 0.0843, 0.7267], ["Ca", 0.6669, 0.0756, 0.8626], ["O", 0.6425, 0.7505, 0.7832], ["Sm", 0.683, 0.168, 0.6423], ["O", 0.1993, 0.8344, 0.9663], ["Sm", 0.3111, 0.9824, 0.883], ["Ca", 0.9717, 0.9495, 0.8745], ["O", 0.6123, 0.0122, 0.7879], ["Ca", 0.2727, 0.731, 0.7041], ["O", 0.1379, 0.79, 0.6167], ["O", 0.2734, 0.6103, 0.9635], ["O", 0.9676, 0.9966, 0.6731], ["Ca", 0.3402, 0.8732, 0.6417], ["O", 0.1624, 0.3787, 0.9115], ["O", 0.0973, 0.6879, 0.7343], ["Ca", 0.6748, 0.6456, 0.8775], ["Ca", 0.7938, 0.9796, 0.8079], ["Ca", 0.7783, 0.2018, 0.7658], ["O", 0.9888, 0.9595, 0.7946], ["Ca", 0.0269, 0.1356, 0.9335], ["O", 0.3457, 0.638, 0.739], ["Ca", 0.9893, 0.7596, 0.7064], ["O", 0.5688, 0.2695, 0.6662], ["O", 0.8396, 0.1508, 0.6148], ["O", 0.5397, 0.5269, 0.9615], ["O", 0.4353, 0.9157, 0.8538], ["O", 0.6289, 0.7958, 0.6198], ["Ca", 0.2836, 0.4476, 0.7044], ["O", 0.3167, 0.6809, 0.6164], ["Ca", 0.4035, 0.2272, 0.6363], ["Ca", 0.0939, 0.5587, 0.6327], ["O", 0.3672, 0.1561, 0.8538], ["O", 0.1019, 0.8435, 0.8579], ["Sm", 0.0592, 0.829, 0.8133], ["O", 0.4992, 0.0148, 0.9615], ["Sm", 0.5721, 0.3252, 0.872], ["O", 0.6374, 0.2376, 0.8357], ["O", 0.65, 0.8699, 0.9605], ["O", 0.2611, 0.2827, 0.6615], ["Sm", 0.0171, 0.3064, 0.8754], ["O", 0.6901, 0.3119, 0.9616], ["O", 0.3627, 0.1367, 0.7237], ["O", 0.1921, 0.7745, 0.909], ["O", 0.8575, 0.1064, 0.8971], ["O", 0.8925, 0.2149, 0.9611], ["O", 0.1596, 0.2795, 0.8465], ["Sm", 0.4253, 0.5527, 0.7724], ["Sm", 0.6903, 0.6254, 0.8163], ["Sm", 0.0728, 0.4375, 0.9447], ["O", 0.8556, 0.1875, 0.6719], ["Sm", 0.6882, 0.1361, 0.9365], ["O", 0.5327, 0.9688, 0.6689], ["Ca", 0.3693, 0.4068, 0.9315], ["O", 0.0648, 0.9536, 0.732], ["O", 0.2866, 0.5787, 0.8042], ["Ca", 0.7144, 0.7314, 0.9436], ["Sm", 0.9934, 0.6302, 0.8826], ["O", 0.8395, 0.6672, 0.6146], ["O", 0.1187, 0.2293, 0.7185], ["O", 0.1786, 0.8907, 0.6737], ["O", 0.2405, 0.8199, 0.7967], ["Ca", 0.2804, 0.7128, 0.8357], ["Ca", 0.8724, 0.5235, 0.7549], ["Sm", 0.9864, 0.8368, 0.6429], ["Sm", 0.0966, 0.3646, 0.8108], ["O", 0.8596, 0.664, 0.9626], ["Ca", 0.18, 0.6293, 0.7694], ["O", 0.5634, 0.1364, 0.8979], ["Sm", 0.883, 0.0795, 0.7097], ["O", 0.8673, 0.7387, 0.9051], ["O", 0.1453, 0.3838, 0.6155], ["O", 0.729, 0.3564, 0.615], ["O", 0.0548, 0.5128, 0.8495], ["O", 0.5327, 0.4409, 0.7922], ["O", 0.3259, 0.1217, 0.7862], ["Ca", 0.6915, 0.5013, 0.6415], ["O", 0.7863, 0.8259, 0.8446], ["Sm", 0.3494, 0.2948, 0.8236], ["Sm", 0.0543, 0.846, 0.9373], ["Sm", 0.5483, 0.1235, 0.7051], ["O", 0.4711, 0.0613, 0.6146], ["O", 0.4576, 0.4539, 0.732]]}, "definitions": "The barrier for holes is the channel's valence edge less the insulator's, and that for electrons is the insulator's conduction edge less the channel's. By our own rule, the glass's valence edge passes over one filled level for every 20 anions, which in oxides usually puts it 0.2 to 0.7 eV under the highest, and with nitrogen can put it further. Its conduction edge passes over up to as many empty levels that are spread over fewer than ten atoms.", "run_times": ["r²SCAN and HSE06 on the channel's crystal in our DFT code (4 atoms): 11 s on 16 vCPUs (Intel Xeon).", "melt, quench and vibrations of the glass with PET-MAD, 6 runs (99 atoms): 1,179 to 1,565 s each on 4 vCPUs (AMD EPYC).", "r²SCAN relaxation of the glass in our DFT code, 6 runs (99 atoms): 153 to 1,030 s each on 16 vCPUs (AMD EPYC, Intel Xeon).", "levels of the glass in our DFT code, once with HSE06 and twice with dielectric-dependent PBE0, 6 runs (99 atoms): 249 to 1,017 s each on 16 vCPUs (AMD EPYC, Intel Xeon).", "melt and quench of the insulator on the channel with PET-MAD, 10 runs (285 atoms): 879 to 1,472 s each on 16 vCPUs (AMD EPYC, Intel Xeon).", "r²SCAN relaxation of the stack in our DFT code, 10 runs (375 atoms): 593 to 1,006 s each on 16 vCPUs (AMD EPYC, Intel Xeon)."]}